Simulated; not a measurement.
{"film": "amorphous In–Zn oxide (In:Zn = 1:5)", "defect": "one H in an oxygen vacancy", "method": "Plane-wave PAW DFT in VASP 6.6.1, with the potentials In_d, Ga_d_GW, Zn, O and H, at 450 eV, in a periodic amorphous cell of about 72 metal atoms, made self-consistent at the one k-point (¼, ¼, ¼). Each run begins with a rough one in PBEsol, which in a charged cell gives a BRMIX warning, as it starts from neutral atoms. Every run is a single point at a structure that r²SCAN relaxed in our DFT code, in a cell that a learned potential had quenched. A defect's structure is a minimum from a search about one site. It needn't be the lowest there, nor its charge the stable one. The cell has one defect for about 100 O, and a uniform background cancels any charge. Its O are matched to the perfect film's by the least movement, which also names any vacant site, and a distance from the defect is from the nearest of that site and its H. r²SCAN and LAK are meta-GGAs, and HSE06 is a screened hybrid. A quadrupole coupling, as NMR sees it, is C_Q = eQV_zz/h, where V_zz is the largest principal value in size of the electric field gradient at the nucleus, with the atoms at rest and no spin. η is that tensor's asymmetry, from 0 to 1, and near 1 the sign of C_Q means little. Q is 2.85783 for ²H, −25.58 for ¹⁷O, 772 for ¹¹⁵In, 107 for ⁷¹Ga and 122 for ⁶⁷Zn, in mb (Pyykkö, Mol. Phys. 116, 1328, 2018), the last good to 8%. The cores are frozen, so their polarisation is left out. The atoms described are any H, any hydroxyl's O, the nearest metal to any H on metal and, where electrons are trapped, the nearby metal or pair of metals whose spheres gain most s electrons in r²SCAN. Beside an H, those must also match the metals that hold the electrons in our DFT code. If that leaves no O or no metal, the most changed one is added, which is that within 4 Å whose 1s level the defect moves most, up or down. In, Ga and Zn count as bonded to O within 2.65, 2.35 and 2.5 Å, and to H within 2.45, 2.2 and 2.25, and H to O within 1.3.", "film's_making": "The film is modelled by 6 cubic, periodic and stoichiometric cells of 150 atoms, with no surface and no hydrogen of their own. A learned potential cooled each from a melt, at 30 K/ps from 1,900 to 700 K, at no pressure. Most compositions were cooled more slowly, but those like this one then tend to crystallise. 2 more of this film's cells were dropped for beginning to crystallise. r²SCAN relaxed the cells to zero pressure, though a cube keeps a shear stress of about 1 GPa, and aged them: it put a vacancy (neutral, and +2) or a proton at each O, or a hydride beside each metal atom, relaxed, undid that and relaxed again, and kept any form that was over 0.04 eV lower with no O–O or metal–metal bond. A wider search can still find lower ones. A sputtered or ALD film isn't made so, and its structure may differ.", "known_errors": "Against PySCF's r²SCAN with all electrons in 11 small molecules, the gradients at In, Ga and Zn were on average 10 to 12% too small with the usual potentials, and 2 to 4% with semicore ones, which free the next s and p shells. With either they were about 4% too small at O, and 3% too large at H. In four cells of amorphous InGaZnO₄, semicore potentials raised In's by 10%, Ga's by 9% and Zn's by 4%. No value here is corrected for that. In five defects' cells with the usual potentials, a cutoff of 600 eV or four k-points moved an element's in r²SCAN by under 1% on average. No larger cell was tried, and no second code has repeated a film.", "lab_check": "Against seven measured couplings of Zn, Ga and O in crystalline oxides and hydroxides, r²SCAN's median miss was 20%, which misses our bar of 15%, LAK's 20% and HSE06's 18%. r²SCAN's were 20 to 26% too small at three Ga, 43% at the one Zn, and up to 17% too large at three O. With semicore potentials, which we tried afterwards, its median miss was 18%. We found none at In or H, or in a film.", "series": "Quadrupole couplings: single H atoms in oxygen vacancies in amorphous In–Zn oxide (In:Zn = 1:5)", "cell": {"name": "cell 1, site 141", "atoms_with_no_defect": "In12 Zn60 O78", "side_Å": 12.31, "film's_density_g/cm³": 5.92}, "charge": "−1", "hydrogen_is": "H on metal", "metals_about_the_vacant_site_in_the_perfect_film": "In3", "atoms_within_4_Å_of_the_defect_or_described_below,_by_their_numbers_in_this_cell,_xyz_in_Å": "the vacant site: 0.54 0.03 -0.20; H 149: 0.00 0.00 0.00; In 2: -1.51 0.12 0.84; In 7: 2.47 0.22 0.49; In 6: 1.46 -0.69 -1.96; O 123: 1.92 -1.30 1.81; O 132: -0.57 -0.37 -2.82; O 112: 2.22 2.42 0.12; O 110: -1.58 2.44 0.69; O 140: -0.78 0.30 2.91; O 115: -3.00 0.42 -0.70; O 91: 1.58 1.41 -2.92; O 137: -1.92 -2.41 -1.00; Zn 63: 0.82 -0.80 3.24; O 101: 1.30 -2.78 -2.04; In 10: 0.38 3.41 0.65; O 133: -2.61 -1.36 1.90; Zn 25: -2.47 2.27 -1.05; In 5: -2.59 -0.87 -2.30; Zn 21: 2.10 2.88 -1.77; Zn 19: -0.30 1.57 -3.36; Zn 24: -0.47 -3.49 -1.71", "about_this_form": ["In r²SCAN this form's highest filled level lies over the conduction edge or within 0.3 eV of it, so in a larger cell the band may take its electrons.", "The perfect film here is a lower form of the cell, to which the search for this defect led.", "Its H is bonded as at charge +1, and metals nearby trap the two further electrons. Except in Ga-rich films with no In, such forms nearly always lie over their site's form at +1 in HSE06, even with the Fermi level at the conduction edge."], "nuclei": [{"nucleus": "²H of atom 149", "is": "an H on metal", "neighbours_(and_how_many_O_each_metal_has)": "In at 1.73 Å (4 O); nearest O at 2.90 and 2.94 Å", "C_Q_MHz": {"r²SCAN": 0.061, "LAK": 0.064, "HSE06": 0.061}, "η": {"r²SCAN": 0.11, "LAK": 0.11, "HSE06": 0.11}}, {"nucleus": "¹⁷O of atom 112", "is": "the most changed O within 4 Å", "neighbours_(and_how_many_O_each_metal_has)": "Zn at 1.95 Å (4 O), Zn at 2.04 Å (5 O), In at 2.15 Å (5 O), In at 2.24 Å (4 O)", "from_the_defect_Å": 2.93, "in_the_perfect_film": "Zn at 1.96 Å (4 O), Zn at 2.04 Å (5 O), In at 2.14 Å (5 O), In at 2.23 Å (5 O)", "moved_from_there_Å": 0.17, "in_the_perfect_film_in_r²SCAN": {"C_Q_MHz": -1.78, "η": 0.81}, "C_Q_MHz": {"r²SCAN": 1.58, "LAK": 1.5, "HSE06": 1.68}, "η": {"r²SCAN": 0.85, "LAK": 0.9, "HSE06": 0.91}}, {"nucleus": "¹¹⁵In of atom 2", "is": "the nearest metal to an H on metal", "neighbours": "O at 2.12, 2.17, 2.20 and 2.33 Å; H at 1.73 Å; nearest metal Zn at 3.02 Å", "from_the_defect_Å": 1.73, "in_the_perfect_film": "O at 2.10, 2.14, 2.15, 2.19 and 2.32 Å; nearest metal Zn at 3.04 Å", "moved_from_there_Å": 0.24, "in_the_perfect_film_in_r²SCAN": {"C_Q_MHz": 250, "η": 0.16}, "C_Q_MHz": {"r²SCAN": -337, "LAK": -332, "HSE06": -352}, "η": {"r²SCAN": 0.85, "LAK": 0.85, "HSE06": 0.85}}, {"nucleus": "¹¹⁵In of atom 7", "is": "a metal with a share of the trapped electrons", "neighbours": "O at 2.09, 2.18, 2.24 and 2.38 Å; nearest metal In at 2.80 Å", "from_the_defect_Å": 2.05, "in_the_perfect_film": "O at 2.05, 2.13, 2.14, 2.14 and 2.32 Å; nearest metal Zn at 3.06 Å", "moved_from_there_Å": 0.37, "s_electrons_gained_in_r²SCAN": 0.12, "in_the_perfect_film_in_r²SCAN": {"C_Q_MHz": 478, "η": 0.24}, "C_Q_MHz": {"r²SCAN": 380, "LAK": 384, "HSE06": 405}, "η": {"r²SCAN": 0.61, "LAK": 0.66, "HSE06": 0.62}}, {"nucleus": "¹¹⁵In of atom 6", "is": "a metal with a share of the trapped electrons", "neighbours": "O at 2.09, 2.22, 2.23 and 2.31 Å; nearest metal In at 2.80 Å", "from_the_defect_Å": 2.11, "in_the_perfect_film": "O at 2.06, 2.13, 2.13, 2.20 and 2.24 Å; nearest metal Zn at 3.06 Å", "moved_from_there_Å": 0.27, "s_electrons_gained_in_r²SCAN": 0.1, "in_the_perfect_film_in_r²SCAN": {"C_Q_MHz": 189, "η": 0.98}, "C_Q_MHz": {"r²SCAN": -182, "LAK": -188, "HSE06": -196}, "η": {"r²SCAN": 0.88, "LAK": 0.85, "HSE06": 0.85}}], "other_atoms_within_4_Å": {"columns": "the atom (and its neighbours), its distance from the defect in Å, C_Q in MHz in the perfect film in r²SCAN, the same here in r²SCAN, LAK and HSE06, and η here in r²SCAN", "rows": ["O 123 (InZn2) 2.77 4.76 4.39 3.97 4.60 0.50", "O 132 (In2Zn2) 2.88 -3.03 -2.81 -2.66 -3.04 0.04", "O 110 (In2Zn2) 2.99 0.96 0.83 0.82 0.76 0.75", "O 140 (InZn3) 3.03 1.70 -1.36 -1.35 1.42 0.94", "O 115 (In2Zn2) 3.11 2.14 1.62 -1.51 1.77 0.98", "O 91 (InZn3) 3.22 2.44 2.70 2.63 2.86 0.57", "O 137 (InZn2) 3.24 3.10 3.86 3.60 4.05 0.37", "Zn 63 (4 O) 3.43 30.4 29.2 29.7 29.9 0.20", "O 101 (In2Zn) 3.44 5.56 5.30 4.87 5.60 0.42", "In 10 (5 O) 3.49 262 308 305 325 0.28", "O 133 (InZn3) 3.50 2.87 2.76 2.74 2.84 0.61", "Zn 25 (4 O) 3.52 23.4 23.7 24.1 24.1 0.47", "In 5 (5 O) 3.57 -197 -170 -168 -179 0.68", "Zn 21 (4 O) 3.61 14.0 16.0 16.2 16.4 0.48", "Zn 19 (4 O) 3.62 -16.2 -15.5 -15.8 -16.2 0.81", "Zn 24 (4 O) 3.91 -16.3 -18.2 -18.4 -19.0 0.60"]}, "run_times": ["r²SCAN ground state, with core levels and field gradients, in VASP, 2 runs (150 atoms): 355 to 427 s each on 16 vCPUs (AMD EPYC, Intel Xeon).", "LAK ground state, with core levels and field gradients, in VASP (150 atoms): 682 s on 16 vCPUs (AMD EPYC).", "HSE06 ground state, with core levels and field gradients, in VASP (150 atoms): 1,661 s on 16 vCPUs (Intel Xeon)."]}